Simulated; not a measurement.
{"formula": "FeGa2Cl8", "space_group": "C2/c", "property": "magnetic ordering temperature, exchange couplings and magnons", "method": {"name": "r²SCAN+U+rVV10 (U = 2.5 eV on Fe) fit to collinear orders' energies, with a classical Monte Carlo", "program": "The DFT code and UppASD 6.0.2", "known_error": "On oxides and fluorides with a U it was mostly too low, and came within a quarter of the measured ordering temperature for 7 of 9 in our first test but only 1 of 11 in a second, where it gave 0.1 to 2 times the measured one, and it was far too high for a ferromagnetic iodide."}, "notes": ["These values belong to the calculated collinear order, which may well not be the real one, and another order would have others.", "The couplings are from the energies of collinear orders, with the relaxed crystal held. 15 runs were made, in cells of up to 44 atoms. The k-meshes have 9 to 18 points.", "The model leaves out anisotropy, which can hold a collinear order against a small gain.", "The Curie–Weiss temperature is much rougher than an ordering temperature, and can have the wrong sign where couplings compete.", "A coupling's neighbours are the number of such pairs that an atom of its first site has, on average.", "With the same couplings, quantum spins S would have mean-field and Curie–Weiss temperatures (S + 1)/S times as large as these classical ones.", "With a U the couplings and magnons may still be too strong. Classical spins order too low, which can hide that in the temperature.", "The remaining notes are on the crystal's structure and ground state.", "In our tests on five chlorides and bromides, the gap in r²SCAN with a U was up to 1.5 eV too narrow.", "r²SCAN+U+rVV10 can choose the wrong magnetic order, or give one to a crystal that really has none."], "caution": "Some of these results are doubtful; see the notes after them.", "values": {"neel_temperature_K": null, "mean_field_temperature_K": null, "curie_weiss_temperature_K": -1.5, "model_keeps_the_order": false, "magnon_bandwidth_meV": null, "mean_spins_with_what_they_induce_μB": {"Fe": 4.0}, "chief_couplings": [{"pair": "Fe–Fe", "distance_Å": 5.84, "neighbours": 2, "spins": "opposed", "J_meV": -0.08}, {"pair": "Fe–Fe", "distance_Å": 7.26, "neighbours": 2, "spins": "opposed", "J_meV": -0.05}, {"pair": "Fe–Fe", "distance_Å": 7.44, "neighbours": 2, "spins": "opposed", "J_meV": -0.02}, {"pair": "Fe–Fe", "distance_Å": 7.46, "neighbours": 2, "spins": "parallel", "J_meV": -0.04}, {"pair": "Fe–Fe", "distance_Å": 9.33, "neighbours": 2, "spins": "opposed", "J_meV": 0.0}]}, "structure": {"cell": {"a": 16.989, "b": 7.458, "c": 11.681, "beta": 131.79}, "sites": [["Fe", "4e", 0, -0.0118, 0.25], ["Ga", "8f", 0.0908, 0.2559, 0.5369], ["Cl", "8f", 0.0715, 0.226, 0.1903], ["Cl", "8f", 0.0899, 0.2529, 0.7252], ["Cl", "8f", 0.1593, 0.0082, 0.5298], ["Cl", "8f", 0.1657, 0.4949, 0.5522]], "relaxed_in": "r²SCAN+U+rVV10 (U = 2.5 eV on Fe)", "starting_structure": "a guess, made by putting other elements into another crystal's structure, and relaxing or resizing it with learned potentials"}, "ground_state": {"method": "r²SCAN+U+rVV10", "program": "dft", "energy_above_hull_meV_per_atom": 0, "magnetic_order": "antiferromagnetic", "kind_of_order_is_decided_in_this_method": false}, "notes_on_the_results": {"notes": ["They are fitted to E = −Σ J e·e over pairs of unit vectors, so a positive J favours parallel spins. There are 6 couplings, out to 9.3 Å, which take in those of longer bonds. Of the couplings, 1 is too small to tell from none, and taken as none. The fit misses the energies by 0.00 meV per spin, where those energies span 0.31 meV per spin.", "All of one atom's couplings add up to: Fe +0.23 meV. In such a sum each counts as positive where it favours this order. In the model, parallel spins lie 0.31 meV per spin above this order, with the structure held.", "Cooled in UppASD, the model ends in a spiral or canted state, 0.02 meV per spin below this order. That gain is 16.1% of the cooled state's energy. In that state the Fe–Fe pairs at 7.26 Å that are opposed in this order have a mean cosine of −0.64, and the Fe–Fe pairs at 7.46 Å that are parallel in this order have a mean cosine of −0.50.", "In a classical Monte Carlo (UppASD) the cooled state orders at 0.59 K, against 1.1 K in mean field. Since that state isn't the collinear order that was calculated, neither of its temperatures is given as a value.", "The remaining notes are on the crystal's structure and ground state.", "The magnetic order is undecided, since the lowest states are too close to rank with confidence.", "The gap depends on the order: in r²SCAN+U+rVV10 and on the same k-points, another state, with a net moment of 4.0 μB per formula unit, has a gap that is 0.10 eV narrower."]}, "run_times": {"this_property": ["r²SCAN+U+rVV10 single point, 15 runs (spin-polarised): from 8 s (44 atoms, 9 k-points) to 52 s (44 atoms, 12 k-points) on 16 vCPUs, summing to 6.8 min.", "UppASD, classical Heisenberg Monte Carlo temperature scan with the model's ground state (2 spins and 10 couplings per cell, supercells of some thousands of spins): 25 s on 16 vCPUs (AMD EPYC).", "Together these used 1.9 vCPU-hours."]}}